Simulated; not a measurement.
{"formula": "Cs7O", "space_group": "P-6m2", "property": "electric field gradients and quadrupole couplings", "method": {"name": "r²SCAN", "program": "dft", "known_error": "In our tests on 74 crystals, 83 quadrupole couplings of various elements lay typically 10% from the measured ones, and within 25% four times in five, though small ones can be far off."}, "notes": ["The gradients are for atoms at rest. Vzz is the tensor's principal value of largest size. A coupling is the size of eQVzz/h, for the isotope's tabulated quadrupole moment Q (Stone, IAEA, INDC(NDS)-0833, 2021). A site's number counts its element's sites in the structure's order."], "caution": "Some of these results are doubtful; see the notes after them.", "structure": {"cell": {"a": 16.664, "c": 9.376}, "sites": [["Cs", "1a", 0, 0, 0], ["Cs", "2h", "1/3", "2/3", 0.1998], ["Cs", "3j", 0.4469, 0.5531, 0], ["Cs", "3j", 0.7846, 0.2154, 0], ["Cs", "3k", 0.552, 0.448, 0.5], ["Cs", "3k", 0.8878, 0.1122, 0.5], ["Cs", "6n", 0.1897, 0.8103, 0.2163], ["O", "3j", 0.2534, 0.7466, 0]], "relaxed_in": "r²SCAN", "starting_structure": "a measured one from the Crystallography Open Database"}, "values": {"sites": {"Cs1": {"Vzz_1e21_V_per_m2": null}, "Cs2": {"Vzz_1e21_V_per_m2": -6.05, "asymmetry": 0.0, "isotope": "133Cs", "quadrupole_coupling_size_MHz": 0.502, "highest_NQR_line_MHz": 0.108}, "Cs3": {"Vzz_1e21_V_per_m2": 13.2, "asymmetry": 0.21, "isotope": "133Cs", "quadrupole_coupling_size_MHz": 1.09, "highest_NQR_line_MHz": 0.233}, "Cs4": {"Vzz_1e21_V_per_m2": 1.47, "asymmetry": 0.58, "isotope": "133Cs", "quadrupole_coupling_size_MHz": 0.122, "highest_NQR_line_MHz": 0.025}, "Cs5": {"Vzz_1e21_V_per_m2": 0.42, "asymmetry": 0.46, "isotope": "133Cs", "quadrupole_coupling_size_MHz": 0.034, "highest_NQR_line_MHz": 0.007}, "Cs6": {"Vzz_1e21_V_per_m2": 1.47, "asymmetry": 0.08, "isotope": "133Cs", "quadrupole_coupling_size_MHz": 0.122, "highest_NQR_line_MHz": 0.026}, "Cs7": {"Vzz_1e21_V_per_m2": -14.8, "asymmetry": 0.14, "isotope": "133Cs", "quadrupole_coupling_size_MHz": 1.23, "highest_NQR_line_MHz": 0.263}, "O": {"Vzz_1e21_V_per_m2": 0.77, "asymmetry": 0.83, "Vzz_axis": "at right angles to c", "isotope": "17O", "quadrupole_coupling_size_MHz": 0.478, "highest_NQR_line_MHz": 0.13}}}, "ground_state": {"method": "r²SCAN", "program": "dft", "energy_above_hull_meV_per_atom": 0, "magnetic_order": "none"}, "notes_on_the_results": {"notes": ["In 10²¹ V/m², Vzz comes out as +0.12 (asymmetry 0.00) at Cs1. That isn't given as a value, since it changes much with the k-points.", "By Löwdin's projections, O's p orbital along the axis of Vzz holds 1.63 electrons, and the two across it 1.64 each on average. These counts move charge from anions to cations, so they compare only between sites with like neighbours, and to about 0.03 electron. In our tests an imbalance of under 0.2 electron followed the gradient poorly.", "At Cs2, Cs3, Cs4, Cs5, Cs6 and Cs7, a coarser mesh of k-points may change the gradient by up to a quarter, or by 0.04 × 10²¹ V/m² where it is small.", "Where the asymmetry is near 1, Vzz's sign and axis say little.", "The remaining notes are on the crystal's structure and ground state.", "Its volume ends 8% larger than in the measured structure from which it began, which is beyond the usual error."]}, "run_times": {"this_property": ["r²SCAN single point with electric field gradients, 2 runs (24 atoms): 61 s (54 k-points) and 82 s (112 k-points) on 16 vCPUs (AMD EPYC).", "r²SCAN single point (24 atoms, 54 k-points): 62 s on 16 vCPUs (AMD EPYC).", "Together these used 55 vCPU-minutes."]}}